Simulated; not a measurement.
{"formula": "BaAg2In", "space_group": "R-3m", "property": "plasma frequency and Fermi velocity", "method": {"name": "r²SCAN", "program": "The DFT code and BoltzTraP2 26.3.1", "known_error": "In our tests on 28 metals, its plasma frequencies missed the measured ones by 13% in the median and were mostly too high, most of all in the magnets Fe and FeSn, at 1.7 and 2.6 times the measured."}, "notes": ["BoltzTraP2 interpolated the bands from 196 irreducible k-points. The sums over the Fermi surface are at 300 K, without spin–orbit coupling. The plasma frequency is Drude's, unscreened. All electrons are taken to have one mean free path λ, which isn't calculated. Correlations that make electrons heavier are left out.", "These are the figures of the magnetic order that is given, and can change much with that order."], "caution": "The crystal's structure or ground state is in some doubt; see the notes after the results.", "structure": {"cell": {"a": 4.842, "c": 17.089}, "sites": [["Ba", "3a", 0, 0, 0], ["Ag", "6c", 0, 0, 0.1962], ["In", "3b", 0, 0, 0.5]], "relaxed_in": "r²SCAN", "starting_structure": "a calculated one from the Alexandria database"}, "values": {"plasma_frequency_eV": 4.77, "rms_fermi_velocity_1e5_m_per_s": 7.23, "resistivity_times_mean_free_path_1e-16_ohm_m2": 18.3, "lowest_plasma_frequency_eV": 2.21, "highest_plasma_frequency_eV": 5.63, "resistivity_times_mean_free_path_along_best_axis_1e-16_ohm_m2": 13.8, "resistivity_times_mean_free_path_along_worst_axis_1e-16_ohm_m2": 50.9, "spin_polarisation_of_current_percent": -14}, "ground_state": {"method": "r²SCAN", "program": "dft", "energy_above_hull_meV_per_atom": 46, "magnetic_order": "ferromagnetic", "kind_of_order_is_decided_in_this_method": false}, "notes_on_the_results": {"notes": ["The plasma frequency is 5.63 eV in the ab plane and 2.21 along c, with a root mean square of 4.77.", "The resistivity times λ is 13.8 × 10⁻¹⁶ Ω m² in the ab plane and 50.9 along c, with a harmonic mean of 18.3.", "The mean plasma frequency is 3.13 eV for the majority spin and 3.60 eV for the minority spin, which add in squares. In these sums the two spins have 0.20 and 0.28 states per eV and atom, with root-mean-square velocities of 7.35 and 7.15 × 10⁵ m/s. With one relaxation time, the current's spin polarisation is 14%, in favour of the minority spin.", "The remaining notes are on the crystal's structure and ground state.", "The magnetic order is undecided, since no order with opposed spins was tried. DFT often gives a metal weak moments that the real one lacks, so this one's may not be real."]}, "run_times": {"this_property": ["r²SCAN single point with band energies, 3 runs (4 atoms, 1,936 k-points, spin-polarised): from 12 s (bands at 72 k-points) to 23 s (bands at 320 k-points) on 16 vCPUs (AMD EPYC), summing to 55 s.", "BoltzTraP2, band interpolation and Boltzmann transport, 2 runs (4 atoms, 6 bands): 14 s (72 irreducible k-points) and 16 s (196 irreducible k-points) on 4 vCPUs (Intel Xeon).", "Together these used 17 vCPU-minutes."]}}